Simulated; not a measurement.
{"formula": "NiCr11S16", "space_group": "C2/m", "property": "magnetic ground state among collinear orders", "method": {"name": "r²SCAN", "program": "dft", "known_error": "On metals of V to Ni other than oxides and halides in our tests, it told rightly whether a magnet has a net moment or is an antiferromagnet in 82 of 96, made strong magnets' net moments 14% too large on average, and gave moments to 13 of 22 that have no magnetic order. Its competing phases and elements may have used any of our builds. Put on one zero, their energies agreed within 0.13 meV per atom in nine of ten, but about one magnetic run in fifty ended in another state."}, "notes": ["The moments are spins alone, and a site's is that within a sphere whose radius is about 0.4 of its atom's shortest bond.", "A label such as Cr1 counts that element's sites, in the structure's order.", "The polarisation is averaged over about 0.1 eV.", "Without a U, r²SCAN can turn an insulating sulfide or selenide with moments into a metal, as r²SCAN did GaV₄S₈ in our tests, though most such metals had no gap in HSE06 either.", "r²SCAN can give a metal moments that are too large, or that the real one lacks, and can choose the wrong order.", "r²SCAN's large moments on Cr made several metals' volumes over 5% too large in our tests."], "caution": "Some of these results are doubtful; see the notes after them.", "structure": {"cell": {"a": 12.645, "b": 3.467, "c": 21.321, "beta": 95.23}, "sites": [["Ni", "2a", 0, 0, 0], ["Cr", "2d", 0, 0.5, 0.5], ["Cr", "4i", 0.0632, 0, 0.3183], ["Cr", "4i", 0.1902, 0, 0.9318], ["Cr", "4i", 0.2523, 0, 0.2483], ["Cr", "4i", 0.3063, 0, 0.5722], ["Cr", "4i", 0.4406, 0, 0.1777], ["S", "4i", -0.0099, 0, 0.1111], ["S", "4i", 0.1052, 0, 0.7469], ["S", "4i", 0.1405, 0, 0.5036], ["S", "4i", 0.2434, 0, 0.3614], ["S", "4i", 0.2606, 0, 0.1352], ["S", "4i", 0.3601, 0, 0.9943], ["S", "4i", 0.391, 0, 0.7559], ["S", "4i", 0.4874, 0, 0.6148]], "relaxed_in": "r²SCAN", "starting_structure": "a calculated one from the Alexandria database"}, "values": {"magnetic_order": "ferrimagnetic", "kind_of_order_is_decided_in_this_method": false, "net_moment_μB_per_formula_unit": 10.0, "magnetisation_T": 0.25, "site_moments_μB": {"Ni": -1.28, "Cr1": 3.2, "Cr2": -2.46, "Cr3": 2.69, "Cr4": 3.17, "Cr5": 2.86, "Cr6": -2.56, "S1": -0.03, "S3": -0.08, "S4": -0.04, "S5": -0.04, "S6": -0.14}, "spin_polarisation_at_fermi_level_percent": 100, "whole_band_gap_of_the_insulating_spin_eV": 0.8, "list_of_orders": [{"order": "Cr opposed to Ni (spins opposed in all of the Cr3–Ni pairs at 2.91 Å, none of the Cr1–Cr5 pairs at 3.01 Å, none of the Cr2–Cr4 pairs at 3.01 Å, none of the Cr4–Cr6 pairs at 3.02 Å, none of the Cr3–Cr6 pairs at 3.34 Å, none of the Cr3–Cr3 pairs at 3.56 Å, none of the Cr1–Cr2 pairs at 4.41 Å, all of the Cr3–Ni pairs at 4.53 Å and none of the Cr2–Cr4 pairs at 4.60 Å)", "energy_meV_per_magnetic_atom": 0}, {"order": "spins opposed in all of the Cr3–Ni pairs at 2.91 Å, all of the Cr1–Cr5 pairs at 3.01 Å, none of the Cr2–Cr4 pairs at 3.01 Å, none of the Cr4–Cr6 pairs at 3.02 Å, none of the Cr3–Cr6 pairs at 3.34 Å, none of the Cr3–Cr3 pairs at 3.56 Å, none of the Cr1–Cr2 pairs at 4.41 Å, all of the Cr3–Ni pairs at 4.53 Å and none of the Cr2–Cr4 pairs at 4.60 Å", "energy_meV_per_magnetic_atom": 7.8}, {"order": "spins opposed in all of the Cr3–Ni pairs at 2.91 Å, none of the Cr1–Cr5 pairs at 3.01 Å, none of the Cr2–Cr4 pairs at 3.01 Å, all of the Cr4–Cr6 pairs at 3.02 Å, all of the Cr3–Cr6 pairs at 3.34 Å, none of the Cr3–Cr3 pairs at 3.56 Å, none of the Cr1–Cr2 pairs at 4.41 Å, all of the Cr3–Ni pairs at 4.53 Å and none of the Cr2–Cr4 pairs at 4.60 Å", "energy_meV_per_magnetic_atom": 10.4}, {"order": "the ground state's order (spins opposed in all of the Cr3–Ni pairs at 2.91 Å, none of the Cr1–Cr5 pairs at 3.01 Å, all of the Cr2–Cr4 pairs at 3.01 Å, all of the Cr4–Cr6 pairs at 3.02 Å, all of the Cr3–Cr6 pairs at 3.34 Å, none of the Cr3–Cr3 pairs at 3.56 Å, all of the Cr1–Cr2 pairs at 4.41 Å, all of the Cr3–Ni pairs at 4.53 Å and all of the Cr2–Cr4 pairs at 4.60 Å)", "energy_meV_per_magnetic_atom": 16.1}]}, "ground_state": {"method": "r²SCAN", "program": "dft", "energy_above_hull_meV_per_atom": 14}, "notes_on_the_results": {"notes": ["By their coarse meshes of k-points, the list's energies can be several meV off.", "The magnetic order is undecided, since the lowest states are too close to rank with confidence. One of them has a net moment of 22.0 μB per formula unit, and the values are for another. Spins are opposed in all of the Cr3–Ni pairs at 2.92 Å and in all of the Cr4–Cr6 pairs at 2.93 Å.", "This is the lowest state found from 61 collinear starts. The list's distances and energies, per Ni or Cr atom, are from rougher runs with fewer k-points, on the structure relaxed from parallel spins. With the two compared states relaxed and with the full k-points, this state lies 4.9 meV per Ni or Cr atom below the state that parallel spins led to. The order that is lowest in the list ends 4.9 meV per Ni or Cr atom above this one. Some spins of a parallel start turned over by themselves, so there is no relaxed parallel state to compare with. The list leaves out further states, from +14.1 up.", "This order ends lower than in the list, after a relaxation that strains the crystal by up to 1.9% and shifts atoms by up to 0.09 Å.", "It is a half-metal, with its gap in the minority spin."]}}